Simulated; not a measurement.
{"series": "Capture at the levels of F_i in wurtzite GaN", "what_changes": "the charge", "about": "These values are gathered from the members' own records, and the series may have further members that aren't given here. A pair of members is compared in the methods that have both. The methods disagree on it if two put it in opposite orders, each by more than any stated margin, and it's otherwise too close to tell if one is within that margin. Signs are counted likewise. A percentage is null where the mean size is within the margin. Agreement between methods doesn't show that they're right.", "quantities": [{"quantity": "the level above the valence band, in eV", "methods_and_checks": ["DFT, in supercells of 120 to 224 sites, with the screened hybrid HSE06, r²SCAN with 1/ε∞ of exact exchange (DD-r²SCAN), the middle-range hybrid HISS and plain r²SCAN. Each has its own band edges and its own curves, along the line between the two charges' minima. A small v is a vacancy. HSE06's levels passed their lab check, missing 55 measured ones, mostly in Si, Ge and GaN, by 0.13 eV on average (10% of the gap), while HISS's and r²SCAN's failed it. HSE06's differences within a host missed by 0.14 eV, nearly their own mean size, its only three in oxides were about 0.4 eV too shallow, and no gate oxide or silicon nitride was checked."], "members": [{"member": "(+1/0)", "note": "0 is never the stable charge. Its own record has further notes.", "HSE06": 0.78, "DD-r²SCAN": 0.77, "r²SCAN": 0.04}, {"member": "(0/-1)", "note": "0 is never the stable charge.", "HSE06": 0.68, "DD-r²SCAN": 0.96, "HISS": 1.16}]}, {"quantity": "the mean of the two charges' relaxation energies, in eV", "methods_and_checks": ["DFT, in supercells of 120 to 224 sites, with the screened hybrid HSE06, r²SCAN with 1/ε∞ of exact exchange (DD-r²SCAN), the middle-range hybrid HISS and plain r²SCAN. Each has its own band edges and its own curves, along the line between the two charges' minima. A small v is a vacancy. These missed their lab check: 20 in HSE06, mostly in GaN, were too large by 0.17 eV on average (53% of their mean), as an offset and not a factor, though changes within a host were good to 28%."], "members": [{"member": "(+1/0)", "note": "0 is never the stable charge. Its own record has further notes. HSE06's, DD-r²SCAN's and r²SCAN's rest on an extended curve. In r²SCAN the relaxation energy of F_i(+1) is from a calculated point that the curves leave out, where the carrier has partly spread.", "HSE06": 2.66, "DD-r²SCAN": 2.66}, {"member": "(0/-1)", "note": "0 is never the stable charge. HSE06's, DD-r²SCAN's, HISS's and r²SCAN's rest on an extended curve.", "HSE06": 1.67, "DD-r²SCAN": 1.72, "HISS": 1.84}]}, {"quantity": "the classical barrier to capturing an electron, in eV, where the level is in the gap and the curves give one under 2.5", "methods_and_checks": ["DFT, in supercells of 120 to 224 sites, with the screened hybrid HSE06, r²SCAN with 1/ε∞ of exact exchange (DD-r²SCAN), the middle-range hybrid HISS and plain r²SCAN. Each has its own band edges and its own curves, along the line between the two charges' minima. A small v is a vacancy. These missed their lab check: half of 16 in HSE06 were 0.12 to 2.3 eV where the measured activation energy is under 0.09, so a high one doesn't show that the real capture is slow."], "members": [{"member": "(+1/0)", "note": "0 is never the stable charge. Its own record has further notes. DD-r²SCAN's rests on an extended curve.", "HSE06": 0.09, "DD-r²SCAN": 0.04, "r²SCAN": 0.04}, {"member": "(0/-1)", "note": "0 is never the stable charge.", "r²SCAN": 0.04}]}, {"quantity": "the classical barrier to capturing a hole, in eV, where the level is in the gap and the curves give one under 2.5", "methods_and_checks": ["DFT, in supercells of 120 to 224 sites, with the screened hybrid HSE06, r²SCAN with 1/ε∞ of exact exchange (DD-r²SCAN), the middle-range hybrid HISS and plain r²SCAN. Each has its own band edges and its own curves, along the line between the two charges' minima. A small v is a vacancy. These missed their lab check: half of 16 in HSE06 were 0.12 to 2.3 eV where the measured activation energy is under 0.09, so a high one doesn't show that the real capture is slow."], "members": [{"member": "(+1/0)", "note": "0 is never the stable charge. Its own record has further notes."}, {"member": "(0/-1)", "note": "0 is never the stable charge. HSE06's, DD-r²SCAN's, HISS's and r²SCAN's rest on an extended curve.", "DD-r²SCAN": 0.08, "HISS": 0.07}]}]}